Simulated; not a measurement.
{"formula": "CsPu2Cl7", "space_group": "Cmmm", "property": "relaxed structure and formation energy", "method": {"name": "r²SCAN+U (U = 1 eV on Pu)", "program": "dft", "known_error": "On 18 oxides and halides of Np and Pu in our tests, each left out of the fit of its elements' energies, it missed measured formation enthalpies by 0.04 eV per atom on average, but, partly against estimated enthalpies, it put some halides 0.05 to 0.27 too low."}, "notes": ["A learned potential took the relaxation's first steps, and DFT finished it. No distortion of lower symmetry was looked for, except any that an order of spins or orbitals brings, so the crystal may be unstable against one.", "The values with spin–orbit coupling rest on a further run, with no atom moved and the spins started along c. All the others leave it out.", "The hull is built from a list of measured and predicted phases of these elements, in the same method. Most of those were relaxed by a learned potential and then loosely by DFT, which in a few left the potential's cell as it was.", "The energies of the metals with a U, and of O₂, F₂ and Cl₂, each have a shift that is fitted to measured formation enthalpies.", "The density takes Pu's mass number as 244.", "A label such as Cl1 counts that element's sites, in the structure's order.", "The formation energy is relative to bcc Cs, Pu's fitted energy and Cl₂'s fitted energy.", "Our list of phases has no other structure of this formula, so none was compared.", "The moments on plutonium are the spins alone, without the orbital moment, which opposes the spin and is usually as large or larger. The real moments on plutonium, and their order, may be quite different, or they may vanish. With five 5f electrons plutonium's real moment is about 1 μB at most, and with six it is zero, so a larger spin here doesn't mean a larger real moment.", "Plutonium has no stable isotope, so this crystal is radioactive.", "Its gap is called direct or indirect in the zone of the magnetic cell, which is twice as large as the crystal's primitive cell and folds its bands.", "The formation energy isn't corrected for spin–orbit coupling.", "In our tests on NpO₂ and PuO₂, the gap in r²SCAN+U was 0.9 to 1.4 eV too narrow (against the measured gaps in McCleskey et al., J. Appl. Phys. 113, 013515, 2013).", "With spin–orbit coupling a gap in r²SCAN+U is usually too narrow, so it needn't be nearer the real one than the gap without.", "r²SCAN+U can choose the wrong magnetic order, or give one to a crystal that really has none."], "caution": "Some of these results are doubtful; see the notes after them.", "structure": {"cell": {"a": 8.704, "b": 14.147, "c": 5.452}, "sites": [["Cs", "2a", 0, 0, 0], ["Pu", "4j", 0, 0.3046, 0.5], ["Cl", "2c", 0.5, 0, 0.5], ["Cl", "4i", 0, 0.292, 0], ["Cl", "8q", 0.1874, 0.1406, 0.5]], "relaxed_in": "r²SCAN+U (U = 1 eV on Pu)", "before_relaxation": {"source": "a calculated one from the Open Quantum Materials Database", "left_out_as_compressed": true, "compared_with": "the relaxed cell, which is over 3% larger"}}, "values": {"formation_energy_eV_per_atom": -2.435, "energy_above_hull_meV_per_atom": 6, "band_gap_eV": 1.89, "gap_is_direct": false, "least_direct_gap_eV": 1.93, "density_g_per_cm3": 4.3, "volume_Å3_per_atom": 33.57, "magnetic_order": "antiferromagnetic", "kind_of_order_is_decided_in_this_method": true, "net_moment_μB_per_formula_unit": 0.0, "band_gap_with_spin_orbit_eV": 1.63, "dimensions_of_bonding": 3, "is_polar": false, "nearest_neighbours_Å": {"Pu–Cl": 2.73, "Cs–Cl": 3.75}, "neighbours": {"Cs": "10 Cl (8 at 3.75 and 2 at 4.13 Å)", "Pu": "7 Cl at 2.73 to 2.84 Å [PuCl₇ pentagonal bipyramid]", "Cl1": "2 Pu at 2.76 Å (180° apart)", "Cl2": "2 Pu at 2.73 Å (173° apart) and 1 Cs at 4.13 Å", "Cl3": "2 Pu at 2.83 and 2.84 Å (109° apart) and 2 Cs at 3.75 Å"}, "lowest_mixture_of_other_formulas": [{"formula": "PuCl3", "space_group": "P6_3/m", "share_of_atoms": 0.667, "formation_energy_eV_per_atom": -2.461, "structure_is_from": "the Materials Project"}, {"formula": "Cs3PuCl6", "space_group": "C2/c", "share_of_atoms": 0.333, "formation_energy_eV_per_atom": -2.399, "structure_is_by_analogy": true}], "energy_above_that_mixture_meV_per_atom": 6}, "measured": ["Measured on CsPu2Cl7 (phase not stated): formation enthalpy -2399.4 kJ/mol (single crystal, 298.15 K, derived from reaction data)."], "notes_on_the_results": {"notes": ["Through its 7 Cl, Pu shares edges with 2 Pu, and corners with 3 Pu. That count leaves out Cs.", "The relaxed crystal is itself among the listed phases, one from OQMD.", "Occupations of the f shells' natural orbitals, out of 1 for each spin, with U = 1 eV on Pu: Pu, majority 0.99 × 5, 0.06 × 2 and minority 0.04 × 2, 0.03, 0.02 × 2, 0.01 × 2. These 5f orbitals are found without spin–orbit coupling, which would mix them, so the real states are combinations of them.", "The electrons with a U may settle in several states, and this is the lowest that a search found in this cell."]}, "run_times": {"relaxation_and_ground_state": ["The learned potential PET-OMat, first guess at the structure, which DFT may not use (10 atoms): 8 s on 4 vCPUs (AMD EPYC).", "r²SCAN+U single point, 19 runs (spin-polarised): from 15 s (10 atoms, 24 k-points, light settings) to 97 s (10 atoms, 120 k-points) on 4 vCPUs, summing to 14 min.", "r²SCAN+U single point, 2 runs (spin-polarised): 46 s (10 atoms, 180 k-points) and 74 s (20 atoms, 90 k-points) on 16 vCPUs.", "r²SCAN+U search for the lowest filling of the orbitals, 2 runs (spin-polarised, light settings): 45 s (20 atoms, 6 k-points) and 4.4 min (10 atoms, 9 k-points) on 4 vCPUs (Intel Xeon).", "r²SCAN+U relaxation (10 atoms, 32 k-points, spin-polarised, 6 steps): 50 s on 16 vCPUs (Intel Xeon).", "r²SCAN+U single point with band energies, 3 runs (20 atoms, spin-polarised): from 49 s (12 k-points, bands at 10 k-points) to 72 s (90 k-points, bands at 33 k-points) on 16 vCPUs, summing to 3.2 min.", "r²SCAN+U+SOC single point with band energies, 2 runs (20 atoms, 12 k-points): 5.4 min (bands at 10 k-points) and 28 min (with a search for the band edges over many further k-points) on 16 vCPUs.", "Together these used 12 vCPU-hours."]}}